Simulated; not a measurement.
{"reaction": "In(CF3)3 → In(CF3)2 + CF3", "what": "Loss of CF3 from tris(trifluoromethyl)indium as a radical, in the gas", "ligands": {"CF3": "trifluoromethyl"}, "about": "Each species is calculated as one uncharged molecule in vacuum, in its lowest form found, whatever its form in a real solid, liquid or vapour. Molecules are chosen to fill series, and some have never been made.", "series": ["Loss of CF3 from M(CF3)3 as a radical, in the gas", "Loss of X from InX3 as a radical, in the gas", "Loss of CF3 from In(CF3)Z2 as a radical, in the gas"], "method": {"program": "The DFT code, in Gaussian basis sets, with all electrons and scalar relativity (X2C).", "structures": "Shapes, conformers and spins were searched with the learned potential OrbMol-v2. The lowest few of each spin were then relaxed in PBE0-D3(BJ), which also gave the harmonic vibrations. That used x2c-TZVPPall on C and H, and the energies' basis on other atoms.", "energies": "Single points on those structures, each with a search for lower electronic states, in x2c-TZVPPall (quadruple zeta from K on) with added diffuse functions, and with no counterpoise correction. Open shells are unrestricted, and so is a singlet where that lowers it. Each species has the spin that is lowest in ωB97M-V, which is the main method. ωB97M(2) is a double hybrid.", "CCSD(T)": "On restricted Hartree–Fock orbitals, in x2c-TZVPPall, plus MP2's change on going to x2c-QZVPPall with added diffuse functions. Hf to Hg instead have cc-pwCVTZ-PP and cc-pwCVQZ-PP, with core potentials. The valence is correlated, with any shells just under it, and the rest is frozen. It isn't extrapolated to a complete basis.", "thermal_terms": "An ideal gas at 1 bar, of rigid rotors with PBE0-D3(BJ)'s unscaled harmonic vibrations. The entropy of modes under about 100 cm⁻¹ is damped by Grimme's formula. Only one conformer counts, so entropies and free energies of floppy molecules are rough. All the methods share these terms, and the spin–orbit shift.", "charges_and_bond_orders": "Intrinsic charges and spin populations come from the DFT code's own form of intrinsic atomic orbitals, and bond orders are Wiberg–Mayer indices in similar orbitals.", "spin_orbit_coupling": "Its shift is that of self-consistent two-component PBE0, in a triple-zeta basis with spin–orbit core potentials on heavy atoms. A light degenerate radical has its first-order lowering instead, and a free F, Cl or Br atom has its hydride's shift plus that lowering (an atom's from the DFT code's built-in PBE atom)."}, "check_against_measurements": "This reaction counts as unchecked, as the check had too few cases like it. On 36 measured main-group bond enthalpies (nearly all to H, halogens or alkyls, and none of them to Ga or In), ωB97M-V is off by a mean of 10 kJ/mol (3.1%), and passes the marks that were set beforehand.", "check_of_the_search": "Of 139 random reactions that were searched again, with 2.5 times the effort and other random starts, 0 of 263 species and 2 of 32 saddles came out over 4 kJ/mol lower. The largest fall in a barrier was 41 kJ/mol (13%). The reaction enthalpies moved by a mean of 0.1 kJ/mol (0.04%). That leaves out 1 whose repeat hadn't ended.", "products_less_reactants": {"enthalpy_at_298_K_kJ_per_mol": {"ωB97M-V": 246.6, "PBE0-D3(BJ)": 221.6, "r²SCAN-D4": 211.2, "ωB97M(2)": 243.1, "CCSD(T)": 239.4}, "agreement": "The 5 values agree on its sign. They span 35 kJ/mol, or 14% of ωB97M-V's.", "its_parts_kJ_per_mol": {"ωB97M-V electronic energy": 251.8, "spin–orbit shift": 0.1, "PBE0-D3(BJ) zero-point energy": -4.5, "heating to 298 K": -0.7}, "PBE0-D3(BJ)_entropy_at_298_K_J_per_mol_K": 183, "ωB97M-V_Gibbs_energy_at_1_bar_kJ_per_mol": {"298 K": 192, "500 K": 153, "700 K": 114}, "D3(BJ)_dispersion's_part_of_PBE0's_value_kJ_per_mol": 5.6}, "the_broken_bond_in_PBE0-D3(BJ)": {"ligand": "CF3", "distances_Å": {"In–C": 2.219}, "bond_order": 0.76, "relaxed_force_constant_N_per_m": 168, "ligand's_intrinsic_charge_e": -0.28, "ligand's_Bader_charge_e": -0.44, "electronic_energy_to_part_the_unrelaxed_fragments_kJ_per_mol": 249, "their_relaxation_afterwards_kJ_per_mol": {"the rest": -5, "the ligand": -19}}, "ceilings_on_the_rate": {"method": "A rough ceiling, as no path was searched: the equilibrium constant, times the rate at which the two products would rejoin if every collision of hard spheres 5 Å across did so, and at most kT/h. A barrier to rejoining, a change of spin or the need to line up makes the real rate lower, perhaps by powers of ten. It's the forward rate alone, in the high-pressure limit, so a small molecule at a reactor's pressure can be far slower, and a surface far faster. The rates aren't checked against measurements, and an error of 10 kJ/mol changes one 8-fold at 300 °C. The methods share their entropies, whose error can be tenfold too, and isn't in the spread.", "200 °C": {"log10_of_the_rate_per_s": {"ωB97M-V": -7.7, "PBE0-D3(BJ)": -5.0, "r²SCAN-D4": -3.8, "ωB97M(2)": -7.3, "CCSD(T)": -7.0}, "spread_across_methods_in_powers_of_ten": 3.9, "in_ωB97M-V": {"set_by": "the products' parting", "ΔH_kJ_per_mol": 244, "log10_of_the_prefactor_of_exp(−ΔH/RT)_per_s": 19.2}}, "300 °C": {"log10_of_the_rate_per_s": {"ωB97M-V": -3.0, "PBE0-D3(BJ)": -0.7, "r²SCAN-D4": 0.2, "ωB97M(2)": -2.7, "CCSD(T)": -2.3}, "spread_across_methods_in_powers_of_ten": 3.2, "in_ωB97M-V": {"set_by": "the products' parting", "ΔH_kJ_per_mol": 242, "log10_of_the_prefactor_of_exp(−ΔH/RT)_per_s": 19.1}}, "400 °C": {"log10_of_the_rate_per_s": {"ωB97M-V": 0.4, "PBE0-D3(BJ)": 2.3, "r²SCAN-D4": 3.1, "ωB97M(2)": 0.6, "CCSD(T)": 0.9}, "spread_across_methods_in_powers_of_ten": 2.7, "in_ωB97M-V": {"set_by": "the products' parting", "ΔH_kJ_per_mol": 241, "log10_of_the_prefactor_of_exp(−ΔH/RT)_per_s": 19.0}}}, "species": [{"species": "In(CF3)3", "name": "tris(trifluoromethyl)indium", "formula": "C3F9In", "spin": "singlet", "starts_relaxed": {"by the learned potential": 16, "by DFT, until clearly higher": 3}, "in_PBE0-D3(BJ)": {"bonds_to_the_centre": [{"ligand": "CF3", "count": 3, "distances_Å": {"In–C": 2.219}, "bond_order": 0.76, "relaxed_force_constant_N_per_m": 168, "ligand's_intrinsic_charge_e": -0.28}], "angles_degrees": {"C–In–C": [120]}, "centre's_charge_e": {"intrinsic": 0.83, "Bader": 1.32}, "dipole_moment_D": 0.07, "highest_filled_level_eV": -8.84, "orbital_gap_eV": 5.91, "zero_point_energy_kJ_per_mol": 103.8, "entropy_at_298_K_J_per_mol_K": 523, "strongest_harmonic_infrared_bands_[cm⁻¹,km/mol]": [[265, 78], [1101, 14], [1118, 579], [1124, 186], [1141, 1457]], "atoms_Å": "In 0.000 0.000 0.000; F -1.834 0.079 -2.385; C -1.847 -0.441 -1.148; F -2.007 -1.772 -1.284; F -2.950 0.026 -0.541; F 1.008 -0.817 2.698; C -0.021 -0.097 2.217; F -1.142 -0.643 2.712; F 0.081 1.136 2.749; F 2.321 -0.530 -1.789; C 1.873 0.518 -1.071; F 1.690 1.534 -1.933; F 2.868 0.880 -0.248"}}, {"species": "In(CF3)2", "name": "bis(trifluoromethyl)indium", "formula": "C2F6In", "spin": "doublet", "⟨S²⟩_in_ωB97M-V": 0.757, "starts_relaxed": {"by the learned potential": 16, "by DFT, until clearly higher": 3}, "in_PBE0-D3(BJ)": {"bonds_to_the_centre": [{"ligand": "CF3", "count": 2, "distances_Å": {"In–C": 2.287}, "bond_order": 0.73, "relaxed_force_constant_N_per_m": 124, "ligand's_intrinsic_charge_e": -0.28}], "angles_degrees": {"C–In–C": [114]}, "centre's_charge_e": {"intrinsic": 0.57, "Bader": 0.9}, "centre's_intrinsic_spin_population": 0.64, "dipole_moment_D": 2.71, "highest_filled_level_eV": -6.61, "orbital_gap_eV": 2.72, "zero_point_energy_kJ_per_mol": 67.0, "entropy_at_298_K_J_per_mol_K": 441, "strongest_harmonic_infrared_bands_[cm⁻¹,km/mol]": [[235, 27], [713, 27], [1046, 712], [1112, 739], [1126, 441]], "atoms_Å": "In 0.000 0.000 0.000; F 1.493 -0.259 2.684; C 1.808 -0.030 1.400; F 2.675 -0.993 1.031; F 2.479 1.137 1.365; F 0.405 2.282 -1.958; C 0.430 0.937 -2.041; F -0.452 0.588 -2.990; F 1.649 0.595 -2.497"}}, {"species": "CF3", "name": "trifluoromethyl radical", "formula": "CF3", "smiles": "F[C](F)F", "spin": "doublet", "⟨S²⟩_in_ωB97M-V": 0.752}], "run_times": ["search over shapes, conformers and spins, with the learned potential OrbMol-v2, 3 runs (4 to 13 atoms): 13 to 32 s each on 4 vCPUs (AMD EPYC).", "PBE0-D3(BJ) relaxations and vibrations, in the DFT code (13 atoms): 513 s on 8 vCPUs (AMD EPYC).", "single points in four functionals, with PBE0's charges and bond orders, in the DFT code (13 atoms): 115 s on 8 vCPUs (AMD EPYC).", "PBE0-D3(BJ) relaxations and vibrations, in the DFT code, 2 runs (4 to 9 atoms): 25 to 984 s each on 4 vCPUs (AMD EPYC).", "single points in four functionals, with PBE0's charges and bond orders, in the DFT code, 2 runs (4 to 9 atoms): 10 to 154 s each on 4 vCPUs (AMD EPYC).", "PBE0 single points without and with spin–orbit coupling, in the DFT code (13 atoms): 17 s on 8 vCPUs (AMD EPYC).", "CCSD(T) in a triple-zeta basis, and MP2 in a quadruple-zeta one, in the DFT code (13 atoms): 23 s on one H200.", "PBE0 single points without and with spin–orbit coupling, in the DFT code, 2 runs (4 to 9 atoms): 5 to 154 s each on 4 vCPUs (AMD EPYC).", "CCSD(T) in a triple-zeta basis, and MP2 in a quadruple-zeta one, in the DFT code (9 atoms): 1,236 s on 16 vCPUs (AMD EPYC).", "CCSD(T) in a triple-zeta basis, and MP2 in a quadruple-zeta one, in the DFT code (4 atoms): 17 s on 4 vCPUs (AMD EPYC).", "PBE0-D3(BJ) single points of the two unrelaxed fragments, in the DFT code (9 atoms): 22 s on 4 vCPUs (AMD EPYC)."]}